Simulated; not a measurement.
{"fragment": "Al(CH3CH(CH3)O)I2", "formula": "AlC3H7OI2", "face": "Al₃Ti(110)", "about": "Part of a network of reactions for the thermal atomic layer deposition of Al3Ti on itself. The slab was cut from the crystal at rev-vdW-DF2's lattice (a = 3.833, c = 8.610 Å), and is 8.1 Å thick, with its lowest 57% of atoms held and Al outermost. In rev-vdW-DF2 it had the lowest surface energy of 23 endings of 9 low-index faces that aren't polar, each in its smallest cell, at chemical potentials midway between those of the film's equilibria with its two neighbouring solids. In rev-vdW-DF2's tests of this slab with Cl, CO and an adatom, a finer k-mesh than the energies' moved an energy of adsorption by up to 0.03 eV (1.9%), a wider cell (where the site was the same) by 0.007 eV (0.5%), and more held layers by 0.07 eV (4.5%), where the percentages are of those energies' mean size.", "method": "Plane-wave PAW DFT. rev-vdW-DF2 made the structures and vibrations, from starts that learned potentials proposed, and r²SCAN+rVV10, optB88-vdW and RPBE are single points on those structures. optB88-vdW is close kin to rev-vdW-DF2, so their agreement shows little, and RPBE has no dispersion, so it binds large fragments too weakly. A star marks what is adsorbed. Each fragment is alone in its cell on a clean face, where a film that grows is crowded and rough. Energies are electronic, with no zero-point energy unless they say so. The slab is Al66Ti18, with its lowest 48 atoms held, in a cell of 1.40 nm² by 27.5 Å, with a dipole correction. Its k-mesh is 2×2 shifted for structures and 3×3 shifted for energies, which are extrapolated from a Gaussian smearing of 0.2 eV. Each energy had a search for lower electronic states. rev-vdW-DF2's also tested for a magnet, and the other methods have spin only where it found one. Free molecules and solids were relaxed in rev-vdW-DF2 too, in cells and meshes of their own, and each method has one cutoff for them and the slab. Atoms count as bonded within 1.22 times the sum of their covalent radii plus 0.1 Å, and hollows of different stacking aren't told apart. Wavenumbers are with the slab held still, so by the reduced mass the stretch of a bond to one of its atoms is too low, by up to about half where that atom is much the lighter.", "search": "The learned potential PET-MAD relaxed 112 starts, which were made by docking it at random sites. It then tried 96 changes to the lowest. Another learned potential relaxed 144 more starts. DFT relaxed 5 of the proposed structures.", "known_errors": ["Against 9 binding energies of H, O and small molecules on Ru, Rh and Ir, derived from measurements, the mean absolute error was 0.33 eV (29% of the mean size) in rev-vdW-DF2, 0.49 (43%) in r²SCAN+rVV10, 0.33 (29%) in optB88-vdW and 0.29 (25%) in RPBE. In rev-vdW-DF2, all of them were too strong. RPBE's error is mostly that of NH₃ and two alkanes, which it binds too weakly or not at all. In rev-vdW-DF2, 7 differences between them of over 0.2 eV (0.61 on average) were 25% off, and 100% had the right sign. So rev-vdW-DF2 missed our pass mark (0.2 eV and 25%, with differences under 50% off and 85% right in sign). Trends between faces are barely tested. No measured case had a halogen, a precursor or a large ligand, or was on Mo or a compound.", "In all 26 whole reactions that were checked against tabulated enthalpies (of metal halides, carbonyls and RuO₄), all four methods put the way from the gaseous precursor to the film too far uphill, by a mean 1.6 to 1.9 eV a molecule (47% to 57% of the mean size). Their spread doesn't show this error, and how it's shared among the steps is unknown.", "A random 75 early fragments were searched again, about three times as hard and from another seed. In rev-vdW-DF2 that found a state over 0.1 eV lower (3% of a mean formation energy) in 6 of them, by at most 0.8 eV. The larger ones among them had had about 50 to 65 starts on PET-MAD, where later ones have 112."], "first_starts_that_became_something_else_on_PET-MAD": {"Al(CH3CH(CH3)O)I* + I*": 14, "Al(CH3CH(CH3)O)* + 2 I*": 7}, "adsorption_energy_eV": {"reaction": "Al(CH3CH(CH3)O)I2(g) → Al(CH3CH(CH3)O)I2*", "rev-vdW-DF2": -2.93, "r²SCAN+rVV10": -3.06, "optB88-vdW": -2.96, "RPBE": -1.54, "range": "1.52 eV, 58% of their mean size (0.13 eV without RPBE)", "signs": "agree"}, "formation_energy_eV": {"reaction": "Al(solid) + 3 CH4(g) + H2O(g) + 2 HI(g) → Al(CH3CH(CH3)O)I2* + 4.5 H2(g)", "rev-vdW-DF2": -3.42, "r²SCAN+rVV10": -3.39, "optB88-vdW": -3.75, "RPBE": -1.38, "range": "2.37 eV, 79% of their mean size (0.36 eV without RPBE)", "signs": "agree"}, "desorption": {"about": "Whole, by detailed balance with an ideal gas, assuming that every collision sticks with no barrier, on 15 sites a nm². It may react sooner. The adsorbate's atoms vibrate harmonically on a rigid slab, with imaginary modes and those under 50 cm⁻¹ raised to that, which understates the entropy of what is loosely bound.", "°C": [200, 300, 400], "rev-vdW-DF2_zero_point_change_on_adsorbing_eV": 0.01, "free_energy_of_adsorption_at_10_Pa_eV": {"rev-vdW-DF2": [-1.44, -1.14, -0.84], "r²SCAN+rVV10": [-1.57, -1.27, -0.97], "optB88-vdW": [-1.47, -1.17, -0.88], "RPBE": [-0.05, 0.25, 0.55]}, "log10_rate_constant_per_s": {"rev-vdW-DF2": [-11.7, -6.4, -2.8], "r²SCAN+rVV10": [-13.0, -7.5, -3.7], "optB88-vdW": [-12.1, -6.7, -3.0], "RPBE": [3.1, 5.8, 7.6], "range": [16.1, 13.3, 11.3], "range_without_RPBE": [1.3, 1.1, 0.9]}}, "in_rev-vdW-DF2": {"bonded": "Al to 4 Al and 1 Ti; O to 1 Al; I to 1 Al (×2)", "bonds_to_the_slab_Å": {"Al1–Ti(s)": [2.7], "Al1–Al(s)": [2.79, 2.87, 2.98, 3.06], "O12–Al(s)": [1.88], "I13–Al(s)": [3.26], "I14–Al(s)": [2.86]}, "own_bonds_Å": {"C2–C6": 1.52, "C6–C8": 1.52, "Al1–O12": 1.86, "C6–O12": 1.47, "Al1–I13": 2.67, "Al1–I14": 2.75}, "bader_charge_e": -1.17, "bader_charges_e": {"Al1": 1.19, "C2": 0.02, "C6": 0.45, "C8": 0.01, "O12": -1.46, "I13": -0.69, "I14": -0.71}, "work_function_eV": {"clean": 4.3, "with_it": 4.28}, "d_band_centre_of_the_bonded_atoms_when_clean_eV": 1.23, "largest_move_of_a_slab_atom_Å": 0.17, "wavenumbers_cm-1": "16 31 32 51 57 67 69 92 94 137 147 236 254 259 275 307 384 412 425 578 813 897 903 913 1085 1122 1156 1312 1335 1347 1363 1422 1427 1439 1446 2917 2925 2937 2992 3000 3019 3022", "poses_and_their_eV_above_it_on_the_structures_mesh": [["Al to 4 Al and 1 Ti; O to 1 Al; I to 1 Al (×2)", 0.0], ["Al to 4 Al and 1 Ti; O to 1 Al; I to 1 Al", 0.0], ["Al to 4 Al and 1 Ti; O to 1 Al; I to 1 Al", 0.11]], "structure_Å": "Al1 0.00 0.00 1.42; C2 3.08 1.55 3.41; H3 3.69 2.18 2.75; H4 3.37 1.78 4.45; H5 3.31 0.49 3.21; C6 1.60 1.84 3.21; H7 1.01 1.25 3.93; C8 1.25 3.31 3.35; H9 0.17 3.47 3.20; H10 1.81 3.91 2.61; H11 1.51 3.67 4.36; O12 1.18 1.37 1.89; I13 -2.05 0.80 2.93; I14 1.06 -2.06 2.91; Ti(s) -0.06 -0.13 -1.27; Al(s) 1.39 2.06 0.15; Al(s) -1.43 -2.26 -0.05; Al(s) -1.45 2.00 -0.04; Al(s) 1.34 -2.29 0.08"}, "run_times": ["a search for a fragment's poses with the learned potential PET-MAD (98 atoms): 671 s on 16 vCPUs (AMD EPYC).", "relaxations with a learned potential, and not DFT (98 atoms): 20 s on one shared H100.", "rev-vdW-DF2 relaxation of a slab, 6 runs (84 to 98 atoms): 22 to 941 s each on 16 vCPUs (AMD EPYC, Intel Xeon).", "rev-vdW-DF2 single point on a slab, with a search for lower electronic states, 3 runs (84 to 98 atoms): 15 to 590 s each on 16 vCPUs (AMD EPYC, Intel Xeon).", "r²SCAN+rVV10 single point on a slab, with a search for lower electronic states, 2 runs (84 to 98 atoms): 85 to 149 s each on 16 vCPUs (AMD EPYC).", "optB88-vdW single point on a slab, with a search for lower electronic states, 2 runs (84 to 98 atoms): 29 to 40 s each on 16 vCPUs (AMD EPYC).", "RPBE single point on a slab, with a search for lower electronic states, 2 runs (84 to 98 atoms): 21 to 35 s each on 16 vCPUs (AMD EPYC).", "rev-vdW-DF2 force constants of an adsorbate by finite differences in the DFT code, 3 runs (98 atoms): 390 to 698 s each on 16 vCPUs (AMD EPYC, Intel Xeon)."]}